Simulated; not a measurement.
{"formula": "TiAuGa2", "space_group": "Cmcm", "property": "Mössbauer parameters", "of": {"nucleus": "197Au"}, "method": {"name": "r²SCAN", "program": "dft", "known_error": "Those of linear gold(I) were 11 to 38% too small, and those of square-planar gold(III) up to 1.9 mm/s off, most of all where the measured one is near zero."}, "notes": ["Spin–orbit coupling is left out, which can move the gradients at and beside Au. In our tests it moved some heavy elements' by next to nothing, and Bi's in Bi₂Se₃ by over half.", "The line was fitted to shifts from −1.47 to +2.45 mm/s, so one outside that range may be further off."], "values": {"sites": {"Au": {"isomer_shift_mm_per_s": null, "quadrupole_splitting_mm_per_s": -1.35, "Vzz_1e21_V_per_m2": -12.5, "asymmetry": 0.29, "Vzz_axis": "along b"}}}, "structure": {"cell": {"a": 3.107, "b": 11.802, "c": 7.111}, "sites": [["Ti", "4c", 0, 0.0413, 0.25], ["Au", "4c", 0, 0.7444, 0.25], ["Ga", "8f", 0, 0.3904, 0.0525]], "relaxed_in": "r²SCAN", "starting_structure": "a calculated one from the Alexandria database"}, "ground_state": {"method": "r²SCAN", "program": "dft", "energy_above_hull_meV_per_atom": 75, "magnetic_order": "none"}, "notes_on_the_results": {"notes": ["The parameters are for atoms at rest. Velocities are for the γ ray of 77.3 keV. The splitting has the sign of eQVzz, for the ground level's tabulated quadrupole moment Q of +547 mb (Stone, IAEA, INDC(NDS)-0833, 2021).", "At Au the isomer shift comes out as +3.34 mm/s.", "By Löwdin's projections in the DFT code, Au's d orbitals hold 9.58 electrons, and dxy + dx²−y² − (dxz + dyz)/2 − dz² is +0.04, with z along the axis of Vzz. These counts move charge from anions to cations, so they compare only between sites with like neighbours, and to about 0.03 electron. A positive imbalance makes Vzz more positive, but uneven p orbitals, which aren't counted, often outweigh it.", "The isomer shift is against a source in Pt, from the density at the nucleus by a straight line that is fitted to the measured shifts of 12 sites. It misses those by nearly a fifth of their range, so the shift isn't given as a value.", "The remaining notes are on the crystal's structure and ground state.", "The crystal lies 75 meV per atom above another structure of this formula, one from OQMD in space group P4/mmm."]}, "run_times": {"this_property": ["r²SCAN single point with electric field gradients (8 atoms, 2,916 k-points): 2.1 min on 4 vCPUs (Intel Xeon).", "r²SCAN single point with electric field gradients on a coarser k-mesh as a check (8 atoms, 1,470 k-points): 74 s on 4 vCPUs (Intel Xeon).", "r²SCAN single point (8 atoms, 875 k-points): 63 s on 4 vCPUs (Intel Xeon).", "Together these used 17 vCPU-minutes."]}}